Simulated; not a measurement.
{"formula": "Y2Ir4Ga3Sn", "space_group": "P-4m2", "property": "optical response and colour of a metal", "method": {"name": "r²SCAN", "program": "dft", "known_error": "In our tests on 21 metals, its reflectance near 633 nm missed the measured one by 4 percentage points in the median, but by 19 to 28 in copper, TiN and AuAl₂, and in an earlier test by 38 in VN."}, "notes": ["The spectrum is that of independent particles, without local fields or spin–orbit coupling. The free electrons' damping isn't calculated, but taken as 0.1 eV. The transitions between bands are smeared by 0.1 eV, and their lifetimes, which would smooth peaks and dips, are left out.", "A reflectance is a flat surface's at normal incidence, and the colour is that of its mirror reflection in daylight. They and ε are means over polarisations. The film is free-standing and has that mean ε, and the sunlight is AM1.5G. The sphere is far smaller than the wavelength, and a value for a range is a mean over photon energy.", "The lowest plasmon is taken as the first energy at which ε₁ rises through zero with an ε₂ under 2, or under 5 if that zero is sharp. The strongest peak of energy loss can lie far higher. Over 8 eV ε₁ often grazes zero, so the plasmon can be many eV wide, and another zero could have counted. Its energy hasn't been tested against measurement."], "values": {"unscreened_plasma_energy_of_free_electrons_eV": 4.24, "least_unscreened_plasma_energy_over_polarisations_eV": 3.43, "polarisation_of_plasmon_and_onset": "across c", "lowest_plasmon_eV": 14.2, "interband_onset_eV": null, "reflectance_percent": {"450 nm": 53, "550 nm": 54, "633 nm": 55, "650 nm": 55}, "permittivity_at_633_nm": {"ε1": -0.55, "ε2": 21}, "interband_ε2": {"0.5 eV": 59, "0.75 eV": 46, "1 eV": 32, "1.25 eV": 18, "1.5 eV": 22, "2 eV": 20, "3 eV": 12, "5 eV": 6.9}, "plasmonic_quality_−ε1/ε2_at_633_nm": 0.03, "colour_CIELAB": {"L*": 78, "a*": 0, "b*": 2, "C*": 2}, "sunlight_absorbed_by_an_opaque_piece_percent": 42, "daylight_through_a_10_nm_film_percent": 24, "width_of_hyperbolic_range_eV": 0.0, "absorption_of_a_small_sphere_in_water_um2_per_um3": {"400 to 700 nm": 16, "700 to 1350 nm": 5.8}, "mean_interband_ε2_from_800_to_2500_nm": 33}, "structure": {"cell": {"a": 4.248, "c": 10.373}, "sites": [["Y", "2g", 0, 0.5, 0.2246], ["Ir", "1a", 0, 0, 0], ["Ir", "1b", 0.5, 0.5, 0], ["Ir", "2g", 0, 0.5, 0.6423], ["Ga", "1c", 0.5, 0.5, 0.5], ["Ga", "2g", 0, 0.5, 0.8765], ["Sn", "1d", 0, 0, 0.5]], "relaxed_in": "r²SCAN", "starting_structure": "a calculated one from the Alexandria database"}, "ground_state": {"method": "r²SCAN", "program": "dft", "energy_above_hull_meV_per_atom": 36, "magnetic_order": "none"}, "notes_on_the_results": {"notes": ["The free electrons' plasma energy is 4.24 eV (4.6 across c and 3.4 along c). The plasmon is given for light polarised across c, where the crystal conducts best. That polarisation's ε₁ first rises through zero at 1.13 eV, but with an ε₂ of 15 that is too damped to count as a plasmon. The lowest zero that is sharp, or has little loss, is the plasmon at 14.20 eV.", "For light polarised across c, the ε₂ of the transitions between bands is already over 1 at 0.3 eV, the lowest energy that is looked at, so no onset is given. A clear window, in which it stays under 1 just above the plasmon, is looked for only where the plasmon lies under 5 eV.", "At 633 nm, by axis, ε is 0.90 + 23i across c and −3.4 + 16i along c.", "The absorption of a small sphere of it in water has no strong, clear peak between 0.5 and 5 eV, but rises to 54 μm² per μm³ by 5 eV. The sphere's plasmon needs ε₁ near −3.5 and a small ε₂.", "From 1.13 eV to 2.14 eV, ε₁ is negative for one polarisation and positive for another, and that is the widest of several such stretches. But to count as hyperbolic it has to be larger in size than ε₂ in both, and no such range is 0.05 eV wide. Within that stretch it comes nearest at 1.32 eV, where ε is 10 + 18i across c and −22 + 21i along c."]}, "run_times": {"this_property": ["r²SCAN single point with independent-particle optics (10 atoms, 294 k-points, 147-point k-mesh for the optics, 161 bands, k·p interpolation between the k-points): 96 s on 4 vCPUs (AMD EPYC)."]}}